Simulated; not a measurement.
{"formula": "SrYCuTe3", "space_group": "P2_1/m", "property": "effective masses", "method": {"name": "r²SCAN+rVV10 without spin–orbit coupling or phonons, as the bare bands' conductivity masses, averaged over each edge's carriers at 300 K", "program": "The DFT code and BoltzTraP2 26.3.1", "known_error": "In our tests against HSE06 with spin–orbit coupling, r²SCAN's mean masses were 8% off for the electrons of 12 semiconductors and 13% off for the holes of nine, which were mostly too light."}, "notes": ["A carrier's mass is the harmonic mean over directions.", "The distance to the next band is the least at one k-point, among the states within 0.1 eV of the edge.", "Spin–orbit coupling on its heavy atoms can change the masses markedly.", "The remaining notes are on the crystal's structure and ground state.", "r²SCAN+rVV10 puts Cu's and Ag's filled d levels too high, so such a compound's gap is typically 0.6 to 1.1 eV too narrow, and can close."], "caution": "The crystal's structure or ground state is in some doubt; see the notes after the results.", "structure": {"cell": {"a": 9.071, "b": 4.318, "c": 9.628, "beta": 103.74}, "sites": [["Sr", "2e", 0.1855, 0.25, 0.2452], ["Y", "2e", 0.674, 0.25, 0.1634], ["Cu", "2e", 0.0746, 0.25, 0.5771], ["Te", "2e", 0.0977, 0.25, 0.8629], ["Te", "2e", 0.5643, 0.25, 0.8312], ["Te", "2e", 0.7756, 0.25, 0.484]], "relaxed_in": "r²SCAN+rVV10", "starting_structure": "a calculated one from the Open Quantum Materials Database"}, "values": {"electron_mass_mₑ": 0.44, "electron_masses_by_direction_mₑ": {"along b": 0.26, "at 2° from a": 0.36, "at 2° from the normal to the ab plane": 8.3}, "electron_density_of_states_mass_mₑ": 0.81, "effective_density_of_conduction_states_at_300_K_per_cm3": 1.8e+19, "conduction_bottom_at": "Γ", "distance_to_the_next_conduction_band_eV": 0.47, "hole_mass_mₑ": 0.74, "hole_masses_by_direction_mₑ": {"along b": 0.27, "at 9° from [101]": 2.7, "at 5° from [10−1]": 21}, "hole_density_of_states_mass_mₑ": 1.9, "effective_density_of_valence_states_at_300_K_per_cm3": 6.6e+19, "valence_top_at": "Γ", "distance_to_the_next_valence_band_eV": 0.14}, "ground_state": {"method": "r²SCAN+rVV10", "program": "dft", "energy_above_hull_meV_per_atom": 15, "magnetic_order": "none"}, "notes_on_the_results": {"notes": ["The remaining notes are on the crystal's structure and ground state.", "The crystal's relaxation moved far from the starting structure.", "The crystal lies 15 meV per atom above another structure of this formula, one from our own calculations in space group Cmcm."]}, "run_times": {"this_property": ["r²SCAN+rVV10 single point with band energies, 6 runs (12 atoms, 72 k-points): from 17 s (bands at 48 k-points) to 75 s (bands at 255 k-points) on 16 vCPUs (Intel Xeon), summing to 4.1 min.", "BoltzTraP2, band interpolation and Boltzmann transport (12 atoms, 3 bands, 688 irreducible k-points): 20 s on 4 vCPUs (AMD EPYC).", "Together these used 67 vCPU-minutes."]}}